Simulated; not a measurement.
{"material": "amorphous Ge₇₃Si₁₁Zn₁₀Ti₆ oxide", "family": "optical oxide films and glasses", "design": {"base": "Ge", "second": "Ti", "second_percent": 6, "third": "Si", "third_percent": 11, "fourth": "Zn", "fourth_percent": 10}, "nominal_atomic_percent": {"Ge": 25.17, "O": 65.52, "Si": 3.79, "Ti": 2.07, "Zn": 3.45}, "method": "One cell of this glass, which learned potentials quenched from the melt and DFT then relaxed. One cell's values scatter about the glass's. Springs kept the hot anions from pairing. So fast a quench leaves more disorder than a real glass has, and the composition may really crystallise or unmix. VASP then calculated the cells in r²SCAN+rVV10 at one k-point, without spin. A cell counts as relaxed if no force is over 0.15 eV/Å. A learned potential proposes how the ions follow a strain or a field, and directions in which it slides are pinned. That can leave one cell's modulus a fifth too high. The moduli are Voigt's averages, an upper bound. Neighbours are counted within 1.32 times the cation's usual distance to its three nearest anions, and their means are over the cations. The mean bond length averages each kind of bond's median. The formation energy is from the elements' crystals and molecules, whose runs had their own cutoff and k-meshes, with no correction. The electrons' responses are plain r²SCAN's. The spectrum is of independent electrons on a finer mesh, with the empty bands raised by HSE06's shift. Tauc's line is fitted where α is 30,000 to 200,000 per cm, and no gap is given where it ends well below the cells' lowest transitions. The index is at 633 nm, from ε∞ in a finite field, with that spectrum's dispersion.", "check_against_measurements": {"summary": "Against measurements on dense films and bulk glasses of oxides and oxynitrides, this method's mean error, and its root-mean-square error in a change, were: density 1% low and 5% (45 cases); Young's modulus 18% low and 21% (29 cases); index 1% high and 3% (34 cases); dielectric constant κ 3% low and 37% (76 cases); Tauc gap 13% low and 23% (31 cases, and 1 with no value). Over amorphous materials of all sorts, they were 1% high and 2% for 50 bond lengths, and 1% high and 13% for 53 coordination numbers. No formation energy or thermal conductivity was compared.", "properties": {"density": {"bar": "met", "least_change_taken_as_resolved": "12%"}, "Young's modulus": {"bar": "missed, with an error in a change of 21% (23% among films), against a bar of 11% and 64% for predicting no change", "least_change_taken_as_resolved": "26%"}, "refractive index": {"bar": "missed, with an error in a change of 4.1% among films, against a bar of 3.5% and 19% for predicting no change", "least_change_taken_as_resolved": "7%"}, "dielectric constant κ": {"bar": "missed, with an error in a change of 37% (45% among films), against a bar of 15% and 90% for predicting no change", "least_change_taken_as_resolved": "57%"}, "Tauc gap": {"bar": "missed, with an error in a change of 23%, against a bar of 9% and 39% for predicting no change", "least_change_taken_as_resolved": "26%"}, "mean bond length": {"bar": "missed, with an error in a change of 2.7% among films, against a bar of 2% and 22% for predicting no change", "least_change_taken_as_resolved": "4%"}, "mean coordination number": {"bar": "missed, with an error in a change of 13% (15% among films), against a bar of 10% and 69% for predicting no change", "least_change_taken_as_resolved": "17%"}}}, "atoms_in_the_cell": {"Ge": 25, "O": 66, "Si": 4, "Ti": 2, "Zn": 4}, "density_g_per_cm3": 3.892, "youngs_modulus_gpa": 57.166, "mean_coordination": 4.143, "mean_bond_length_angstrom": 1.775, "formation_energy_ev_per_atom": -1.933, "bulk_modulus_gpa": 34.156, "shear_modulus_gpa": 23.409, "failures": [], "structure_from_the_learned_potential": {"cubic_cell_side_angstrom": 11.294, "positions_angstrom": {"Ge": [[0.347, 5.188, 1.173], [5.926, 10.154, 7.018], [7.179, 1.039, 8.578], [3.645, 7.347, 1.595], [6.179, 3.118, 3.701], [10.285, 0.836, 4.709], [2.739, 7.824, 9.813], [1.897, 1.751, 5.442], [3.495, 4.38, 2.281], [8.809, 4.709, 2.577], [8.835, 9.703, 3.373], [4.534, 7.387, 7.488], [5.103, 5.748, 4.99], [8.267, 6.052, 5.304], [9.711, 7.866, 7.479], [1.408, 7.108, 7.111], [9.517, 10.61, 9.168], [7.422, 1.178, 5.729], [5.766, 9.688, 2.455], [3.924, 3.62, 10.527], [2.752, 7.855, 4.434], [1.808, 0.014, 1.258], [7.061, 3.714, 10.275], [8.834, 4.926, 8.171], [10.066, 3.295, 10.553]], "O": [[1.537, 6.842, 5.236], [3.139, 0.853, 4.544], [2.375, 7.622, 2.749], [9.722, 8.253, 2.995], [0.07, 8.235, 7.086], [10.483, 1.776, 11.12], [8.526, 10.929, 10.601], [8.892, 0.675, 8.27], [1.783, 1.565, 2.167], [7.27, 4.796, 8.927], [2.936, 8.023, 7.047], [9.352, 5.374, 4.096], [8.417, 8.632, 0.447], [4.693, 2.958, 2.72], [2.953, 4.89, 9.747], [2.603, 9.576, 4.701], [2.022, 0.467, 8.331], [1.631, 4.725, 2.273], [4.367, 5.748, 1.645], [5.536, 4.15, 10.939], [1.336, 3.187, 4.629], [4.755, 5.814, 6.761], [2.64, 7.394, 0.18], [8.384, 6.077, 1.591], [9.064, 1.728, 5.59], [1.314, 5.287, 7.185], [11.112, 6.804, 0.966], [6.741, 6.41, 4.576], [6.924, 1.997, 9.987], [7.227, 10.736, 5.989], [10.404, 4.127, 1.954], [0.475, 0.755, 5.657], [8.839, 7.563, 5.993], [8.96, 9.152, 8.372], [9.675, 10.48, 4.655], [10.37, 1.593, 3.156], [7.509, 3.565, 2.633], [0.194, 4.513, 10.801], [4.429, 7.431, 4.662], [4.342, 7.393, 9.237], [2.817, 2.35, 6.803], [5.06, 8.32, 1.686], [4.967, 10.54, 3.745], [7.18, 9.181, 3.403], [6.548, 1.507, 4.246], [6.446, 10.5, 1.026], [8.533, 3.908, 11.231], [2.37, 9.49, 9.581], [8.479, 4.775, 6.494], [5.851, 4.082, 5.074], [3.818, 2.315, 9.339], [1.821, 0.466, 10.837], [4.405, 10.685, 6.338], [11.211, 10.48, 9.395], [0.319, 10.487, 1.503], [6.74, 1.96, 7.143], [3.45, 10.879, 1.669], [1.438, 6.897, 9.026], [3.177, 3.366, 0.771], [1.343, 3.021, 8.816], [8.846, 10.776, 1.916], [3.573, 4.974, 4.089], [6.18, 10.886, 8.6], [9.686, 6.423, 8.502], [5.899, 8.42, 7.131], [9.929, 3.696, 8.818]], "Si": [[3.788, 10.659, 4.844], [2.535, 1.994, 8.369], [7.987, 10.186, 0.62], [1.495, 10.842, 9.571]], "Ti": [[9.457, 7.494, 1.404], [1.315, 4.797, 9.068]], "Zn": [[3.734, 1.288, 2.481], [10.394, 0.669, 1.386], [0.551, 2.83, 2.858], [1.924, 4.889, 5.235]]}}, "structure_relaxed_by_dft": {"cubic_cell_side_angstrom": 11.255, "positions_angstrom": {"Ge": [[0.375, 5.205, 1.159], [5.935, 10.087, 7.019], [7.146, 1.06, 8.565], [3.649, 7.3, 1.597], [6.183, 3.089, 3.662], [10.248, 0.846, 4.695], [2.724, 7.757, 9.795], [1.898, 1.751, 5.437], [3.485, 4.352, 2.29], [8.784, 4.67, 2.512], [8.787, 9.661, 3.37], [4.52, 7.333, 7.467], [5.079, 5.714, 4.96], [8.239, 6.03, 5.254], [9.651, 7.877, 7.435], [1.374, 7.088, 7.084], [9.482, 10.616, 9.134], [7.387, 1.171, 5.714], [5.71, 9.668, 2.432], [3.898, 3.613, 10.488], [2.712, 7.842, 4.414], [1.827, 0.005, 1.264], [7.029, 3.733, 10.261], [8.804, 4.929, 8.134], [10.047, 3.286, 10.513]], "O": [[1.491, 6.829, 5.208], [3.158, 0.854, 4.563], [2.358, 7.631, 2.719], [9.668, 8.203, 2.982], [0.057, 8.244, 7.06], [10.446, 1.743, 11.051], [8.482, 10.929, 10.562], [8.874, 0.74, 8.245], [1.819, 1.551, 2.185], [7.238, 4.8, 8.897], [2.921, 7.982, 7.029], [9.316, 5.332, 4.043], [8.355, 8.63, 0.441], [4.69, 2.934, 2.684], [2.95, 4.869, 9.655], [2.559, 9.558, 4.714], [2.033, 0.433, 8.303], [1.628, 4.748, 2.302], [4.405, 5.721, 1.712], [5.5, 4.163, 10.933], [1.332, 3.174, 4.611], [4.724, 5.76, 6.732], [2.631, 7.236, 0.182], [8.347, 6.058, 1.55], [9.024, 1.749, 5.568], [1.257, 5.257, 7.149], [11.075, 6.809, 0.93], [6.706, 6.401, 4.537], [6.887, 2.011, 9.981], [7.215, 10.681, 5.97], [10.393, 4.105, 1.906], [0.477, 0.747, 5.648], [8.808, 7.556, 5.933], [8.894, 9.177, 8.315], [9.643, 10.443, 4.646], [10.334, 1.599, 3.135], [7.494, 3.508, 2.558], [0.216, 4.501, 10.758], [4.391, 7.399, 4.631], [4.334, 7.347, 9.219], [2.832, 2.341, 6.794], [5.052, 8.3, 1.612], [4.939, 10.487, 3.762], [7.131, 9.142, 3.371], [6.532, 1.466, 4.204], [6.403, 10.527, 1.035], [8.52, 3.911, 11.205], [2.364, 9.435, 9.629], [8.471, 4.756, 6.451], [5.871, 4.057, 5.039], [3.821, 2.284, 9.324], [1.821, 0.483, 10.809], [4.393, 10.614, 6.365], [11.173, 10.425, 9.382], [0.337, 10.431, 1.514], [6.68, 1.962, 7.118], [3.478, 10.813, 1.654], [1.408, 6.862, 8.993], [3.107, 3.401, 0.759], [1.333, 2.983, 8.788], [8.811, 10.755, 1.917], [3.556, 4.919, 4.099], [6.182, 10.837, 8.599], [9.632, 6.443, 8.478], [5.912, 8.349, 7.127], [9.926, 3.714, 8.779]], "Si": [[3.772, 10.609, 4.872], [2.538, 1.965, 8.352], [7.936, 10.187, 0.62], [1.498, 10.792, 9.557]], "Ti": [[9.41, 7.482, 1.369], [1.292, 4.763, 9.014]], "Zn": [[3.769, 1.243, 2.526], [10.371, 0.663, 1.376], [0.564, 2.829, 2.827], [1.896, 4.878, 5.225]]}}, "run_times": ["melt and quench on the learned potential PET-MAD-S 1.6 (with VASP's single points, to correct its pressure), 6 runs (98 to 101 atoms): 6,044 to 10,186 s each on 4 vCPUs (AMD EPYC).", "r²SCAN+rVV10 relaxation in VASP, 6 runs (98 to 101 atoms): 1,081 to 2,804 s each on 16 vCPUs (AMD EPYC, Intel Xeon).", "r²SCAN response to a field in VASP, 4 runs (98 to 101 atoms): 2,282 to 3,815 s each on 16 vCPUs (AMD EPYC, Intel Xeon).", "r²SCAN response to a field in VASP (again, by damped steps, as the Born charges had missed their sum rule), 2 runs (98 to 99 atoms): 1,958 to 4,912 s each on 16 vCPUs (AMD EPYC, Intel Xeon).", "r²SCAN+rVV10 force constants in VASP, 4 runs (98 to 101 atoms): 957 to 1,705 s each on 16 vCPUs (AMD EPYC, Intel Xeon).", "r²SCAN+rVV10 elastic constants in VASP, 6 runs (98 to 101 atoms): 1,988 to 3,725 s each on 16 vCPUs (AMD EPYC, Intel Xeon).", "HSE06 levels in VASP, 4 runs (98 to 101 atoms): 295 to 462 s each on 16 vCPUs (AMD EPYC).", "r²SCAN optical spectrum in VASP, 4 runs (98 to 101 atoms): 632 to 1,523 s each on 16 vCPUs (AMD EPYC, Intel Xeon)."]}